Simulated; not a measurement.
{"formula": "La3RuPt2Sn3", "space_group": "P-62m", "property": "relaxed structure and formation energy", "method": {"name": "r²SCAN", "program": "our DFT code", "known_error": "On alloys and other crystals with few anions or none in our tests, it missed measured formation enthalpies by 0.05 eV per atom and volumes by 1.5% on average. Its competing phases and elements may have used any of our builds. Put on one zero, their energies agreed within 0.13 meV per atom in nine of ten, but about one magnetic run in fifty ended in another state."}, "notes": ["A learned potential took the relaxation's first steps, and DFT finished it. No distortion of lower symmetry was looked for, except any that an order of spins or orbitals brings, so the crystal may be unstable against one.", "The values with spin–orbit coupling rest on a further run, with no atom moved. All the others leave it out. In our tests on six compounds, our DFT code and VASP differed by 0.01 eV per atom on average in the coupling's effect on the formation energy.", "The hull is built from a list of measured and predicted phases of these elements, in the same method. Most of those were relaxed by a learned potential and then loosely by DFT, which in a few left the potential's cell as it was.", "In our tests the cohesive energies of 22 transition metals missed by 0.4 eV per atom on average, and a compound carries its elements' errors in proportion.", "The states at the Fermi level are averaged over about 0.1 eV.", "The formation energy is relative to double hcp La, hcp Ru, fcc Pt and grey Sn.", "Our list of phases has no other structure of this formula, so none was compared.", "r²SCAN puts grey tin, the reference for Sn, about 0.1 eV per atom too far below white tin, the metal (against the real difference in Mehl et al., arXiv:2010.07168). So a metal's formation energy can be about 0.1 eV too high for each Sn atom, as our fit to measured intermetallics also finds, with a wide scatter. That changes its energy above the hull only where elemental Sn is a competing phase."], "values": {"formation_energy_eV_per_atom": -1.01, "energy_above_hull_meV_per_atom": 0, "cohesive_energy_eV_per_atom": 5.37, "band_gap_eV": 0.0, "states_at_fermi_level_per_eV_per_atom": 0.59, "unenhanced_sommerfeld_coefficient_mJ_per_K2_per_mol_of_atoms": 1.39, "density_g_per_cm3": 9.88, "volume_Å3_per_atom": 23.61, "magnetic_order": "none", "formation_energy_with_spin_orbit_eV_per_atom": -0.997, "band_gap_with_spin_orbit_eV": 0.0, "states_at_fermi_level_with_spin_orbit_per_eV_per_atom": 0.59, "dimensions_of_bonding": 3, "is_polar": false, "nearest_neighbours_Å": {"Ru–Sn": 2.8, "Pt–Sn": 2.95, "La–Pt": 3.12}, "neighbours": {"La": "4 Pt at 3.12 Å, 1 Ru at 3.15 Å, 6 Sn (2 at 3.37 and 4 at 3.46 Å) and 4 La at 3.97 Å", "Ru": "6 Sn at 2.80 Å and 3 La at 3.15 Å", "Pt": "3 Sn at 2.95 Å and 6 La at 3.12 Å", "Sn": "2 Ru at 2.80 Å, 2 Pt at 2.95 Å, 2 Sn at 3.18 Å and 6 La (2 at 3.37 and 4 at 3.46 Å)"}, "lowest_mixture_of_other_formulas": [{"formula": "LaPtSn", "space_group": "P-62m", "share_of_atoms": 0.667, "formation_energy_eV_per_atom": -1.159, "structure_is_from": "the Materials Project"}, {"formula": "LaRuSn", "space_group": "C2/m", "share_of_atoms": 0.333, "formation_energy_eV_per_atom": -0.627, "structure_is_by_analogy": true}], "energy_above_that_mixture_meV_per_atom": -29}, "structure": {"cell": {"a": 7.612, "c": 4.235}, "sites": [["La", "3f", 0.4137, 0, 0], ["Ru", "1a", 0, 0, 0], ["Pt", "2d", "1/3", "2/3", 0.5], ["Sn", "3g", 0.7587, 0, 0.5]], "relaxed_in": "r²SCAN", "before_relaxation": {"source": "a guess, made by putting other elements into another crystal's structure, and relaxing or resizing it with learned potentials", "space_group": "P-62m", "cell": {"a": 7.647, "c": 4.197}, "sites": [["La", "3f", 0.4122, 0, 0], ["Ru", "1a", 0, 0, 0], ["Pt", "2d", "1/3", "2/3", 0.5], ["Sn", "3g", 0.76, 0, 0.5]]}}, "notes_on_the_results": {"notes": ["The relaxed crystal is itself among the listed phases, one built by analogy with a form of La₃IrPt₂Sn₃.", "No lower state came from starting with parallel or opposed spins."]}, "run_times": {"relaxation_and_ground_state": ["The learned potential PET-MAD, first guess at the structure, which DFT may not use (9 atoms): 12 s on 4 vCPUs (Intel Xeon).", "Our DFT code, r²SCAN single point, 9 runs (9 atoms): from 14 s (324 k-points, light settings) to 26 s (225 k-points, spin-polarised, light settings) on 4 vCPUs (AMD EPYC), summing to 2.9 min.", "Our DFT code, r²SCAN single point, 3 runs (18 atoms, spin-polarised, light settings): from 20 s (5×5×5 k-mesh) to 41 s (180 k-points) on 16 vCPUs (AMD EPYC), summing to 95 s.", "Our DFT code, r²SCAN relaxation (9 atoms, 225 k-points, 5 steps): 27 s on 4 vCPUs (AMD EPYC).", "Our DFT code, r²SCAN single point with band energies (9 atoms, 225 k-points, bands at 120 k-points): 13 s on 16 vCPUs (AMD EPYC).", "Our DFT code, r²SCAN single point with density of states (9 atoms, 112 k-points, 896-point k-mesh for the density of states): 22 s on 4 vCPUs (AMD EPYC).", "Our DFT code, r²SCAN+SOC single point with density of states (9 atoms, 112 k-points, 896-point k-mesh for the density of states): 29 s on 16 vCPUs (AMD EPYC).", "Together these used 52 vCPU-minutes."]}}